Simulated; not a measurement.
{"title": "H₂O forming from OH and a neighbouring OH, on bare wurtzite ZnO(10-10) (after 2 HBr)", "sort": "an anion's removal by a neighbour's proton", "process": "chemical etching, by neutral molecules or atoms in a vacuum, with no ions, light or solvent", "equation": "*OH + *OH → *O + H₂O(g)", "notation": "A star marks an atom that is bound to the rest of the solid, a dot a dangling bond, and (g) one molecule or atom in the gas.", "surface": "bare wurtzite ZnO(10-10). The surface had already been through *Zn + *O + HBr(g) → *Zn–Br + *O–H. Then came *Zn + *O + HBr(g) → *Zn–Br + *O–H. Each earlier step gave the lowest such product that a search found, whatever its barrier. Their halogens were then tried in other places nearby, which gave no form over 0.1 eV lower.", "series": [{"series": "An anion takes a neighbour's proton and leaves (the earlier steps: 2 × HBr)", "what_changes": "the surface and its site", "here": "bare wurtzite ZnO(10-10); OH"}], "method": {"slab": "The slab was cut from the bulk crystal, with 4 bilayers, of which the lowest 2 are held. Its back is bare and relaxed. For this record DFT relaxed all but the 64 held atoms of the slab's 132 (Zn₆₄H₂O₆₄Br₂), in a periodic cell of 12.90 by 10.39 Å at 90° (1.34 nm²) that is 25 Å high. The cell's sides and the held atoms' places were set beforehand, with our DFT code, another plane-wave PAW code.", "dft": "Plane-wave PAW DFT in VASP 6.6.1, with a cutoff of 500 eV, the Γ point alone, Gaussian smearing of 0.01 eV and a dipole correction. Each gas is one molecule in a box, at the same cutoff. The PAW datasets are VASP's Br_GW, H_GW, O_GW_new and Zn_GW, whose projectors are applied in real space on slabs. Structures were converged on r²SCAN+rVV10's own forces, to 0.03 eV/Å unless a doubt says otherwise, by our optimiser, in which a learned potential only chooses the next point. Each energy is then a single point from a fresh start, with its total moment held at a whole number. Where a closed shell on a slab had orbitals that polarise easily, or a narrow gap, a start with opposed moments was tried too, and a triplet if that won, if the gap was narrow or, in r²SCAN+rVV10, if one atom had filled and empty levels close together. A molecule with a small gap was tried at other total moments. Other methods began from r²SCAN+rVV10's moments, and on a slab kept an open shell's total. The lowest state is given, and that search can miss a lower one. The values in HSE06-D3(BJ), rev-vdW-DF2 and RPBE are such single points on r²SCAN+rVV10's structures, and not those methods' own minima or saddles. RPBE has no dispersion term, so can put a state that dispersion binds, as it does a large adsorbed molecule, far too high. Short launches in RPBE start each run, seed its spins, and print the charges of r²SCAN+rVV10's orbitals, which they then hold still. Their energies and forces, of which VASP can warn, aren't used. HSE06's exact exchange is on VASP's coarser grid (PRECFOCK = Fast), which by an estimate puts about 1% of such cases off by 0.02 to 0.05 eV, or over 10% of a small value.", "search": "Paths were searched with the potential PET-MAD (PET-MAD-S 1.6, learned from r²SCAN without spin), with D3(BJ) added. From 2 choices of reacting atoms it relaxed 95 poses with the bonds half made, tried to climb from 1 of them to saddles, and drove the bonds from 10 other starts, and found 11 paths, repeats included. 2 of the lowest paths were then tried in DFT. The record gives the lowest, preferring those without side reactions. Each saddle has a negative curvature in DFT, and was followed down on both sides. A lower path, or another reaction altogether, may exist. Beside those counts, a second search from 21 new starts, with another learned potential, offered DFT one further path. The path that is given came from it. The lowest product was also sought by a second search, from new starts.", "zero_point_terms": "They are harmonic, from the vibrations of 17 atoms at and around the reacting bonds, with all the others held. DFT's are from central differences of 0.03 Å, which soften the turning of an X–H, so that a free H₂'s or HF's reads up to about 200i cm⁻¹. "}, "known_errors": ["This sort of step hasn't been checked against measurements. Where 17 saddles from the same search were set against experiments, mostly for small molecules on silicon and metals, r²SCAN+rVV10's energy from the gas was off by 0.38 eV on average (70% of their mean size), and too low in 16. These checks, and any counts of repeated searches, are from calculations in our DFT code, another code. The quickest 26 of 28 steps that were searched afresh in both codes had the same sort of outcome, though in one a search found only a part of the path. Their r²SCAN+rVV10 barriers and other energies differed by a mean 0.018 eV (under 2%), and by at most 0.05 eV but for two reaction energies (0.13 and 0.28 eV), whose searches probably found different products. The other 2 weren't compared.", "In a random 44 steps with a whole barrier, a harder search from another seed moved that by a mean 0.04 eV (3%), and lowered no highest saddle by over 0.05 eV, but in two it found only a barrier 0.3 or 0.5 eV (5 or 48%) higher. Of eight with a partial or stray path, it lowered one by 1.05 eV (75% of those barriers' mean). Of 11 with no barrier, it gave a saddle in one. ", "Energies are electronic ones, extrapolated to no smearing, with no zero-point, thermal or entropy terms and no spin–orbit coupling. They hold for this slab and coverage, and the slab's size wasn't varied for this case.", "A surface that earlier steps prepared may not be in its lowest form. "], "reacting_bonds": {"mechanism_searched": "A proton moves from OH to OH, which leaves as H₂O.", "site_and_mechanism": "directly", "bonds_to_form": ["O127–H130"], "bonds_to_break": ["O121–H130"], "bonds_free_to_break_or_stay": ["O127–Zn97", "O127–Zn103", "O127–Zn119"]}, "outcome": "One saddle was found on the path. The step's largest rise is from the surface before the step to the products apart. Once what leaves is taken away, Br129 moves by 2.2 Å and bonds to Zn103 and Zn97. No path with both motions was calculated, and one may rise higher.", "values": [{"quantity": "barrier", "definition": "The energy of the saddle less that of the surface before the step.", "eV": {"r²SCAN+rVV10": 2.05, "HSE06-D3(BJ)": 2.12, "rev-vdW-DF2": 1.89, "RPBE": 1.81}, "agreement": "The slab's 3 methods with dispersion span 0.23 eV, or 11% of r²SCAN+rVV10's value.", "zero_point_term_to_add_eV": {"r²SCAN+rVV10": -0.14}}, {"quantity": "reverse barrier", "definition": "The energy of the saddle less that of the path's end.", "eV": {"r²SCAN+rVV10": 0.84, "HSE06-D3(BJ)": 0.91, "rev-vdW-DF2": 0.76, "RPBE": 0.77}, "agreement": "The slab's 3 methods with dispersion span 0.15 eV, or 18% of r²SCAN+rVV10's value.", "zero_point_term_to_add_eV": {"r²SCAN+rVV10": -0.11}}, {"quantity": "largest rise", "definition": "Each method's own largest rise from one state to a later one, between the reactants and the products, among the states that it calculated. In r²SCAN+rVV10 it's from the surface before the step to the products apart.", "eV": {"r²SCAN+rVV10": 2.23, "HSE06-D3(BJ)": 2.13, "rev-vdW-DF2": 2.02, "RPBE": 1.81}, "agreement": "The slab's 3 methods with dispersion span 0.21 eV, or 9% of r²SCAN+rVV10's value.", "zero_point_term_to_add_eV": {"r²SCAN+rVV10": -0.12}}, {"quantity": "reaction energy", "definition": "The energy of the products apart less that of the surface before the step. It's negative where the step releases energy. The surface after was relaxed from this path's end, and may not be in its lowest form.", "eV": {"r²SCAN+rVV10": 2.23, "HSE06-D3(BJ)": 2.13, "rev-vdW-DF2": 2.02, "RPBE": 1.66}, "agreement": "The slab's 3 methods with dispersion agree on the sign, and span 0.21 eV, or 9% of r²SCAN+rVV10's value. RPBE, without dispersion, has the same sign as r²SCAN+rVV10.", "zero_point_term_to_add_eV": {"r²SCAN+rVV10": -0.12}}, {"quantity": "reaction energy before anything leaves", "definition": "The energy of the path's end less that of the surface before the step.", "eV": {"r²SCAN+rVV10": 1.21, "HSE06-D3(BJ)": 1.21, "rev-vdW-DF2": 1.13, "RPBE": 1.03}, "agreement": "The slab's 3 methods with dispersion agree on the sign, and span 0.08 eV, or 7% of r²SCAN+rVV10's value. RPBE, without dispersion, has the same sign as r²SCAN+rVV10.", "zero_point_term_to_add_eV": {"r²SCAN+rVV10": -0.04}}, {"quantity": "desorption energy of what leaves", "definition": "The energy of the products apart less that of the path's end. It includes the surface's relaxation afterwards, and no barrier to it was searched for.", "eV": {"r²SCAN+rVV10": 1.01, "HSE06-D3(BJ)": 0.92, "rev-vdW-DF2": 0.89, "RPBE": 0.63}, "agreement": "The slab's 3 methods with dispersion agree on the sign, and span 0.12 eV, or 12% of r²SCAN+rVV10's value. RPBE, without dispersion, has the same sign as r²SCAN+rVV10.", "zero_point_term_to_add_eV": {"r²SCAN+rVV10": -0.09}}], "rate_constants": {"about": "log₁₀ of rates in s⁻¹ over one saddle at one site, by harmonic transition-state theory. Each takes its method's energies, and r²SCAN+rVV10's quantum vibrations of the atoms that the zero-point terms cover, with those under 50 cm⁻¹ raised to that. The spread is that of the methods with dispersion. It isn't the whole error, since tunnelling, other paths, anharmonic motion and the other atoms' entropy are left out. None is given where a barrier is too low for the theory, or from a molecule that the method binds by under 3kT. They haven't been checked against measurements, and aren't rates of growth or etching.", "tables": [{"of": "From the surface before the step over the saddle. The products lie above this saddle, so the whole step can be far slower.", "rates": [{"celsius": 25, "log10_per_second": {"r²SCAN+rVV10": -19.3, "HSE06-D3(BJ)": -20.4, "rev-vdW-DF2": -16.4, "RPBE": -15.1}, "spread_in_decades": 4.0}, {"celsius": 250, "log10_per_second": {"r²SCAN+rVV10": -5.1, "HSE06-D3(BJ)": -5.8, "rev-vdW-DF2": -3.5, "RPBE": -2.8}, "spread_in_decades": 2.3}, {"celsius": 600, "log10_per_second": {"r²SCAN+rVV10": 2.4, "HSE06-D3(BJ)": 2.0, "rev-vdW-DF2": 3.3, "RPBE": 3.8}, "spread_in_decades": 1.3}]}, {"of": "Backwards from the path's end over the saddle.", "rates": [{"celsius": 25, "log10_per_second": {"r²SCAN+rVV10": 0.5, "HSE06-D3(BJ)": -0.7, "rev-vdW-DF2": 1.9, "RPBE": 1.6}, "spread_in_decades": 2.6}, {"celsius": 250, "log10_per_second": {"r²SCAN+rVV10": 6.0, "HSE06-D3(BJ)": 5.4, "rev-vdW-DF2": 6.9, "RPBE": 6.7}, "spread_in_decades": 1.5}, {"celsius": 600, "log10_per_second": {"r²SCAN+rVV10": 9.0, "HSE06-D3(BJ)": 8.6, "rev-vdW-DF2": 9.5, "RPBE": 9.4}, "spread_in_decades": 0.9}]}]}, "notes": ["A separate search over sites and conformers found no product of this equation alone that lies more than 0.05 eV below this path's."], "states": {"about": "All of these are r²SCAN+rVV10's, unless a key names another method. An atom's number is its place in the cell, and a bonded neighbour is any atom within about 1.3 times the sum of the covalent radii, which at a saddle can be a mere contact. Energies count from the surface before the step, with any arriving gas far away. An imaginary wavenumber is from DFT's curvature along a direction that the optimiser's model gave, so its size is roughly a lower limit. Stiff vibrations are the harmonic ones above 1300 cm⁻¹, of the atoms around the reacting bonds alone. A slab's gap and edges are those of the whole thin slab at its k-points, surface states and underside included, so they aren't the material's own. Where a molecule has no bound empty level, its LUMO is a state of its box. The dipole is the whole cell's, and is positive where its positive end is on top. Bader's charges are from VASP's smooth valence density, in basins that critic2 found, and in tests lay up to 0.23 e from those of our DFT code (about 6% of Si's, and 10% of H's). ", "in_order": [{"state": "the surface before the step", "is": "a minimum", "energy_eV": 0.0, "lengths_Å": {"O127–H130": 3.21, "O121–H130": 0.97, "O127–Zn97": 2.02, "O127–Zn103": 2.04, "O127–Zn119": 2.06}, "stiff_vibrations_per_cm": [3663, 3667], "bonded_neighbours_Å": {"Zn97": "O106 1.91, O89 1.93, O127 2.02, O121 2.02", "Zn103": "O125 1.90, O112 1.95, O95 1.98, O127 2.04", "Zn119": "O111 1.93, O105 1.94, O127 2.06, Br129 2.48", "O121": "H130 0.97, Zn97 2.02, Zn99 2.04, Zn113 2.06", "O127": "H132 0.97, Zn97 2.02, Zn103 2.04, Zn119 2.06", "H130": "O121 0.97"}, "bader_charges_e": {"Zn97": 1.28, "Zn103": 1.27, "Zn119": 1.24, "O121": -1.31, "O127": -1.31, "H130": 0.66}, "gap_eV": {"r²SCAN+rVV10": 1.26, "HSE06-D3(BJ)": 2.54}, "band_edges_from_the_vacuum_eV": {"r²SCAN+rVV10": {"highest_filled": -6.08, "lowest_empty": -4.82}, "HSE06-D3(BJ)": {"highest_filled": -6.94, "lowest_empty": -4.4}}, "dipole_e_Å": -0.13}, {"state": "the path's start", "is": "a minimum", "energy_eV": 0.0, "lengths_Å": {"O127–H130": 3.2, "O121–H130": 0.97, "O127–Zn97": 2.02, "O127–Zn103": 2.04, "O127–Zn119": 2.06}}, {"state": "the saddle", "is": "a saddle", "energy_eV": 2.05, "lengths_Å": {"O127–H130": 1.15, "O121–H130": 1.35, "O127–Zn97": 2.22, "O127–Zn103": 2.96, "O127–Zn119": 2.18}, "angles_deg": {"O121–H130–O127": 154, "Zn97–O127–H130": 62, "Zn103–O127–H130": 151, "Zn119–O127–H130": 101}, "imaginary_wavenumber_per_cm": 700, "stiff_vibrations_per_cm": [1453, 1608, 3656], "bonded_neighbours_Å": {"Zn97": "O106 1.87, O89 1.89, O121 1.95, O127 2.22", "Zn103": "O125 1.86, O112 1.91, O95 1.93", "Zn119": "O105 1.94, O111 1.95, O127 2.18, Br129 2.46", "O121": "Zn97 1.95, Zn113 1.97, Zn99 1.98", "O127": "H132 0.97, H130 1.15, Zn119 2.18, Zn97 2.22", "H130": "O127 1.15"}, "bader_charges_e": {"Zn97": 1.24, "Zn103": 1.22, "Zn119": 1.24, "O121": -1.27, "O127": -1.33, "H130": 0.64}, "gap_eV": {"r²SCAN+rVV10": 1.25, "HSE06-D3(BJ)": 2.5}, "dipole_e_Å": -0.25}, {"state": "the path's end", "is": "a minimum", "energy_eV": 1.21, "lengths_Å": {"O127–H130": 1.01, "O121–H130": 3.3, "O127–Zn97": 2.16, "O127–Zn103": 2.12, "O127–Zn119": 3.38}, "stiff_vibrations_per_cm": [1612, 2951, 3193], "bonded_neighbours_Å": {"Zn97": "O121 1.88, O106 1.93, O89 1.95, O127 2.16", "Zn103": "O125 1.88, O112 1.96, O95 1.97, O127 2.12", "Zn119": "O105 1.99, O111 2.00, O128 2.01, Br129 2.31", "O121": "Zn113 1.85, Zn97 1.88, Zn99 1.93", "O127": "H132 0.99, H130 1.01, Zn103 2.12, Zn97 2.16", "H130": "O127 1.01"}, "bader_charges_e": {"Zn97": 1.26, "Zn103": 1.27, "Zn119": 1.19, "O121": -1.21, "O127": -1.32, "H130": 0.65}, "gap_eV": {"r²SCAN+rVV10": 1.28, "HSE06-D3(BJ)": 2.56}, "dipole_e_Å": -0.34, "other_bonds_since_the_reactants": "Zn119–O128 formed, and Zn113–Br129 parted"}, {"state": "the surface after the step", "is": "a minimum", "bonded_neighbours_Å": {"Zn97": "O121 1.89, O106 1.92, O89 1.99, Br129 2.61", "Zn103": "O125 1.90, O112 1.97, O95 1.98, Br129 2.54", "Zn119": "O105 1.91, O111 1.92, O128 2.10, Br129 2.55", "O121": "Zn113 1.84, Zn97 1.89, Zn99 1.92"}, "bader_charges_e": {"Zn97": 1.21, "Zn103": 1.21, "Zn119": 1.23, "O121": -1.21}, "gap_eV": {"r²SCAN+rVV10": 1.26, "HSE06-D3(BJ)": 2.54}, "band_edges_from_the_vacuum_eV": {"r²SCAN+rVV10": {"highest_filled": -6.16, "lowest_empty": -4.9}, "HSE06-D3(BJ)": {"highest_filled": -7.01, "lowest_empty": -4.47}}, "dipole_e_Å": -0.2, "other_bonds_since_the_reactants": "Zn97–Br129, Zn103–Br129 and Zn119–O128 formed, and Zn113–Br129 parted"}, {"state": "the leaving gas", "is": "a molecule of H₂O", "lengths_Å": {"O127–H130": 0.96}, "stiff_vibrations_per_cm": [1636, 3787, 3889], "bonded_neighbours_Å": {"O127": "H132 0.96, H130 0.96", "H130": "O127 0.96"}, "bader_charges_e": {"O127": -1.25, "H130": 0.62}, "homo_lumo_gap_eV": {"r²SCAN+rVV10": 7.19, "HSE06-D3(BJ)": 7.96}}]}, "structures": {"about": "Positions in Å of the reacting groups and the atoms that hold them, with the vacuum along +z. The minima and saddles are r²SCAN+rVV10's. The slab is periodic in its plane, so two bonded atoms may be printed a cell apart.", "the path's start": "O89 12.90 4.51 12.49; O95 9.69 4.54 12.58; Zn97 12.91 5.20 14.29; Zn99 16.20 5.19 14.46; Zn103 9.62 5.19 14.45; O105 12.91 1.93 14.22; O106 12.91 7.11 14.20; O111 9.76 1.96 14.47; O112 9.76 7.14 14.47; Zn113 14.40 2.42 15.36; Zn119 11.41 2.42 15.36; O121 14.50 4.48 15.31; O125 8.08 4.53 15.36; O127 11.33 4.48 15.31; O128 11.31 -0.65 15.27; Br129 12.91 2.24 17.34; H130 14.38 4.82 16.21; H132 11.44 4.82 16.21", "the saddle": "O89 12.89 4.51 12.40; O95 9.70 4.55 12.59; Zn97 13.09 5.32 14.10; Zn99 16.03 5.09 14.62; Zn103 9.45 5.29 14.35; O105 12.92 1.90 14.22; O106 12.87 7.18 14.20; O111 9.81 2.03 14.52; O112 9.76 7.17 14.48; Zn113 14.43 2.43 15.35; Zn119 11.49 2.23 15.49; O121 14.31 4.39 15.31; O125 8.08 4.54 15.38; O127 11.91 4.35 15.71; O128 11.31 -0.57 15.23; Br129 13.04 1.81 17.35; H130 13.06 4.33 15.80; H132 11.64 4.88 16.48", "the path's end": "O89 12.89 4.52 12.55; O95 9.71 4.58 12.62; Zn97 13.06 5.27 14.34; Zn99 16.13 5.17 14.55; Zn103 9.61 5.29 14.45; O105 12.88 1.89 14.37; O106 12.83 7.19 14.24; O111 9.70 1.93 14.40; O112 9.77 7.24 14.46; Zn113 14.46 2.71 15.04; Zn119 11.31 1.56 15.54; O121 14.49 4.54 15.33; O125 8.10 4.59 15.35; O127 11.35 4.94 15.62; O128 11.29 -0.41 15.13; Br129 11.34 2.56 17.62; H130 11.33 4.12 16.21; H132 11.58 5.66 16.26"}, "run_times": ["search for the lowest product with the learned potential PET-MAD and D3(BJ), 3 runs (130 to 132 atoms): 278 to 308 s each on 16 vCPUs (AMD EPYC).", "r²SCAN+rVV10 relaxation in VASP, with the learned potential PET-MAD choosing the steps, 12 runs (128 to 132 atoms): 638 to 1,676 s each on 32 vCPUs (AMD EPYC, Intel Xeon).", "r²SCAN+rVV10 single point in VASP, after a rough start in RPBE, 16 runs (128 to 132 atoms): 552 to 7,690 s each on 32 vCPUs (AMD EPYC, Intel Xeon).", "r²SCAN+rVV10 relaxation of a molecule in VASP, with the learned potential PET-MAD choosing the steps, 2 runs (2 to 3 atoms): 61 to 97 s each on 8 vCPUs (AMD EPYC).", "r²SCAN+rVV10 single point of a molecule in VASP, after a rough start in RPBE, 2 runs (2 to 3 atoms): 95 to 106 s each on 8 vCPUs (AMD EPYC, Intel Xeon).", "relaxations with the learned potential PET-MAD and D3(BJ), 3 runs (129 to 132 atoms): 125 to 420 s each on 8 vCPUs (AMD EPYC).", "search for the step's paths with the learned potential PET-MAD and D3(BJ) (132 atoms): 846 s on 16 vCPUs (AMD EPYC).", "starts for a second search with the learned potential PET-MAD and D3(BJ) (132 atoms): 288 s on 8 vCPUs (AMD EPYC).", "searches for saddles and their ends with a learned potential, and not DFT (132 atoms): 16 s on one shared H100.", "single points on a second search's paths with the learned potential PET-MAD and D3(BJ) (132 atoms): 38 s on 4 vCPUs (Intel Xeon).", "r²SCAN+rVV10 search for saddles and their ends in VASP, with the learned potential PET-MAD choosing the steps (132 atoms): 6,800 s on 32 vCPUs (AMD EPYC).", "first guesses at the step's saddles with the learned potential PET-MAD and D3(BJ) (132 atoms): 407 s on 16 vCPUs (AMD EPYC).", "relaxations with a learned potential, and not DFT (129 atoms): 5 s on one shared H100.", "checks of the proposed structures with the learned potential PET-MAD and D3(BJ) (132 atoms): 27 s on 8 vCPUs (AMD EPYC).", "rev-vdW-DF2 single point of a molecule in VASP, after a rough start in RPBE (3 atoms): 34 s on 8 vCPUs (Intel Xeon).", "RPBE single point of a molecule in VASP, after a rough start in RPBE (3 atoms): 19 s on 8 vCPUs (Intel Xeon).", "HSE06-D3(BJ) single point of a molecule in VASP, after a rough start in RPBE (3 atoms): 25 s on 8 vCPUs (Intel Xeon).", "rev-vdW-DF2 single point in VASP, after a rough start in RPBE, 4 runs (129 to 132 atoms): 768 to 930 s each on 16 vCPUs (AMD EPYC, Intel Xeon).", "RPBE single point in VASP, after a rough start in RPBE, 4 runs (129 to 132 atoms): 626 to 858 s each on 16 vCPUs (AMD EPYC, Intel Xeon).", "HSE06-D3(BJ) single point in VASP, after a rough start in RPBE, 4 runs (129 to 132 atoms): 1,117 to 2,171 s each on 32 vCPUs (AMD EPYC, Intel Xeon).", "r²SCAN+rVV10 force constants by finite differences in VASP, 4 runs (129 to 132 atoms): 15,161 to 27,792 s each on 32 vCPUs (AMD EPYC).", "r²SCAN+rVV10 force constants by finite differences in VASP (3 atoms): 358 s on 8 vCPUs (Intel Xeon)."]}